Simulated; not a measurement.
{"material": "amorphous SiO₂/largely crystalline HfO₂ with an oxide layer of 50% Mo and 50% Pm", "family": "dipole layers between amorphous silica and largely crystalline hafnia", "design": {"dopant": "Mo", "codopant": "Pm", "share": 50}, "added_cations_1e14_per_cm2": {"Mo": 3.63, "Pm": 3.63}, "method": "Learned potentials made this structure. NEP89 quenched the two films, and PET-MAD relaxed them, and then, with every mass set to 25 u, melted the middle of the stack at 5000 K, held it at 3200 K for 4.5 ps, cooled it to 1400 K in 9 ps and then to 100 K, and relaxed it. r²SCAN in our DFT code at 500 eV (PAW, Γ point, dipole correction) then relaxed it for up to 12 steps, towards 0.12 eV/Å. Atoms tagged 0 stayed where the potentials put them, and those tagged 2 moved as one body. The undoped stacks' and crystalline oxides' values were calculated beforehand in our DFT code, with the same PAW files. A threshold shift is the vacuum step of a blank, which is the same stack with a layer of HfO₂, less this stack's. The learned potential is poor for open 4f shells, so it melted La in place of Pm, and only the DFT relaxation tells the two apart. There Pm is trivalent, with its 4f electrons held in the core, so their levels are left out of the gap.", "check_against_measurements": "This method missed its check: for six elements, differences between mean shifts were 0.32 V off, where 0.25 was allowed and predicting no change gives 0.44. That supports a large change's direction, and not its size. The other quantities are unchecked. No measured shift was compared for Mo. No measured shift was compared for Pm.", "limits": "There is no silicon channel, gate metal or fixed charge, and the layer was put at the interface by hand. The potentials have no explicit long-range electrostatics. PET-MAD's energies favour large dipoles more than r²SCAN's do, so it probably exaggerates differences between layers. The slab's free faces can set its gap. The melt's height is fixed by an assumed volume for each oxide, which the added thickness mostly repeats.", "note": "This is one small glass. Its step scatters from glass to glass by 0.6 to 1.2 V, depending on the layer, so only the mean of many is a prediction. A state's shares are as our DFT code divides it among the atoms, and another division would give other shares.", "caution": "Some of these results are doubtful; see the notes after them.", "zero_of_the_shifts": "The blank only adds HfO₂ to HfO₂, which should shift nothing, yet its vacuum step lies 0.26 ± 0.05 V from that of the stack with no layer, for an unknown cause. So the zero of these shifts is unsure by about that much, and those from the blank were mostly more negative than the measured ones.", "threshold_shift_of_all_cells_V": {"mean": -0.366, "standard_error": 0.074, "cells": 124, "mean_from_the_stack_with_no_layer": -0.095}, "r2SCAN": {"vacuum_step_hafnia_less_silica_eV": -2.515, "slab_gap_eV": 1.586, "highest_filled_state_shares": {"O": 0.95, "Si": 0.05, "Hf": 0.0, "Mo": 0.0, "Pm": 0.0}, "lowest_empty_state_shares": {"O": 0.36, "Si": 0.0, "Hf": 0.03, "Mo": 0.59, "Pm": 0.01}, "threshold_shift_V": 0.841, "largest_force_left_eV_per_angstrom": 0.085, "dopants": {"Mo": {"effective_coordination_number": 4.42, "oxygen_bond_angstrom": 1.814, "share_of_its_oxygens_on_Si": 0.16, "share_of_its_oxygens_on_Hf": 0.42}, "Pm": {"effective_coordination_number": 5.19, "oxygen_bond_angstrom": 2.333, "share_of_its_oxygens_on_Si": 0.38, "share_of_its_oxygens_on_Hf": 0.33}}, "Si_O_Si_bridges": 43, "oxygens_on_one_Si": 11, "O_O_bonds": 0}, "structure_from_the_learned_potentials": {"cell_angstrom": [10.5, 10.5, 30.0], "elements": "O O O Si O O O Si Si Si O O O O Si O O O O O O O O O O Si Si O O O Si Si O Si O O Si O O O Si Si Si O Si O O Si O O O O O O O O Si O Si O O Si Si O Si O Si Si O Si O O O Hf O O Hf O O Hf O O O Hf O O Hf Hf Hf O O Hf Hf O O O Hf Hf O O O O O O O Hf O Hf Hf Hf O O O O O O O Hf O O Hf O O Hf O Hf O O O Hf Hf O Hf O O O O O O O O Hf Hf O O Mo Pm O O Pm O O O O Mo Mo O Pm O O O O O O Mo O Pm O O O", "tags": "10011101101011011000001010011010111000100000101001110010001011000011011122122111111212222111221121222212211112121222111122112111111121211222212111111111111111111111111111", "positions_angstrom": [[4.698, 1.652, 13.863], [8.244, 7.063, 5.054], [1.873, 1.411, 6.873], [2.304, 4.676, 13.499], [2.869, 6.021, 12.668], [2.322, 6.413, 10.125], [1.326, 9.439, 7.142], [6.517, 5.215, 10.627], [9.982, 2.745, 9.485], [7.905, 9.722, 8.35], [6.752, 1.218, 11.586], [9.821, 8.393, 6.332], [6.47, 6.262, 11.811], [2.019, 3.3, 12.684], [4.308, 3.884, 6.263], [2.454, 0.844, 11.548], [6.034, 2.534, 9.398], [9.495, 9.501, 8.679], [7.973, 9.884, 5.139], [5.726, 4.216, 5.539], [7.394, 2.097, 5.406], [3.8, 10.243, 7.368], [0.752, 4.616, 19.403], [7.485, 3.846, 7.456], [7.428, 5.729, 9.374], [7.238, 3.66, 5.843], [0.405, 1.994, 6.623], [0.784, 2.601, 10.436], [7.221, 3.785, 11.336], [1.698, 5.361, 7.609], [6.28, 10.166, 11.1], [2.68, 9.256, 7.99], [3.432, 3.224, 10.614], [3.148, 10.009, 10.909], [8.7, 1.955, 10.112], [7.784, 0.582, 7.469], [1.443, 4.853, 6.079], [3.001, 4.612, 5.568], [3.441, 4.472, 14.673], [8.394, 4.509, 5.064], [8.338, 4.94, 8.314], [3.43, 1.327, 7.263], [1.965, 6.646, 8.548], [0.536, 7.417, 8.606], [7.185, 2.362, 10.464], [4.382, 4.26, 7.866], [9.493, 4.269, 9.272], [0.031, 8.687, 7.735], [7.431, 8.528, 7.311], [2.379, 9.664, 9.538], [4.711, 10.282, 10.716], [8.779, 7.934, 17.234], [0.649, 3.451, 5.986], [0.347, 5.81, 5.276], [7.076, 9.828, 9.723], [4.195, 2.248, 6.176], [9.213, 5.822, 5.591], [9.158, 5.789, 7.218], [3.221, 4.284, 16.305], [9.852, 1.128, 5.742], [6.479, 9.169, 12.307], [2.197, 2.462, 11.259], [8.248, 0.815, 5.915], [3.086, 7.684, 7.93], [8.273, 8.459, 5.896], [10.147, 2.132, 8.018], [2.186, 7.114, 11.578], [4.518, 3.348, 9.298], [3.798, 1.894, 8.735], [7.156, 8.077, 16.981], [3.116, 8.52, 11.75], [5.1, 4.754, 10.116], [9.134, 1.075, 22.67], [5.21, 9.912, 23.371], [5.166, 9.38, 20.761], [3.936, 2.769, 24.568], [5.41, 6.233, 23.058], [10.373, 10.141, 20.601], [9.565, 7.871, 22.282], [2.147, 4.449, 20.811], [1.94, 6.401, 21.359], [5.138, 6.739, 20.465], [5.675, 1.125, 18.901], [2.83, 7.795, 24.315], [0.839, 1.512, 18.775], [1.042, 4.445, 22.875], [5.304, 2.699, 23.028], [7.764, 1.033, 24.206], [0.372, 6.442, 22.858], [8.212, 2.199, 20.107], [5.751, 2.631, 20.951], [9.68, 9.058, 18.966], [2.59, 4.448, 24.178], [3.391, 9.75, 24.763], [8.831, 3.88, 22.343], [7.177, 6.719, 22.025], [10.471, 2.644, 23.135], [1.716, 0.991, 20.462], [6.009, 8.181, 23.86], [6.858, 6.02, 24.555], [3.796, 4.352, 22.532], [6.324, 4.418, 22.651], [10.19, 1.836, 15.366], [8.724, 9.554, 24.168], [1.135, 8.39, 23.405], [9.582, 5.973, 18.371], [0.622, 2.625, 21.137], [4.759, 2.823, 19.065], [7.351, 3.961, 20.782], [7.985, 7.654, 23.73], [9.406, 9.724, 14.813], [9.132, 2.702, 24.688], [0.892, 5.07, 14.224], [1.459, 2.778, 24.74], [1.56, 6.204, 24.619], [1.114, 0.786, 23.2], [7.77, 9.729, 19.329], [6.915, 8.03, 20.45], [3.102, 2.366, 20.138], [6.238, 7.572, 18.236], [10.221, 9.883, 22.606], [3.863, 7.822, 22.656], [2.428, 9.698, 20.589], [10.466, 3.715, 15.617], [6.147, 0.09, 24.946], [4.823, 5.947, 18.561], [8.795, 4.717, 19.708], [3.25, 7.555, 18.676], [2.247, 0.093, 14.375], [3.521, 8.13, 20.668], [9.99, 2.996, 19.291], [8.694, 7.35, 19.667], [7.896, 4.346, 24.053], [7.404, 9.4, 21.813], [6.427, 0.971, 22.641], [8.565, 4.093, 14.713], [9.335, 0.315, 17.466], [6.657, 2.785, 24.536], [9.288, 6.078, 24.066], [3.813, 0.973, 22.692], [4.015, 6.061, 24.577], [6.791, 0.591, 20.465], [2.689, 1.169, 24.339], [3.611, 4.761, 19.561], [7.971, 5.514, 16.941], [7.669, 5.652, 15.197], [1.31, 0.746, 16.594], [6.141, 4.468, 19.132], [4.444, 3.625, 17.146], [0.328, 7.61, 14.32], [6.143, 5.082, 14.443], [0.524, 6.227, 16.725], [9.746, 3.787, 17.454], [6.57, 7.297, 15.66], [3.935, 0.331, 14.803], [1.791, 7.415, 17.449], [0.748, 7.469, 12.163], [5.366, 7.476, 13.255], [3.214, 5.788, 17.014], [4.784, 9.316, 14.668], [0.958, 9.168, 17.663], [0.523, 7.315, 18.958], [2.198, 8.073, 15.86], [7.493, 1.494, 15.207], [8.453, 0.194, 15.908], [8.683, 6.726, 14.238], [6.577, 2.891, 13.578], [1.863, 3.376, 16.38], [7.044, 9.667, 16.491], [3.742, 0.786, 16.495]]}, "structure_after_r2SCAN": {"cell_angstrom": [10.5, 10.5, 30.0], "elements": "O O O Si O O O Si Si Si O O O O Si O O O O O O O O O O Si Si O O O Si Si O Si O O Si O O O Si Si Si O Si O O Si O O O O O O O O Si O Si O O Si Si O Si O Si Si O Si O O O Hf O O Hf O O Hf O O O Hf O O Hf Hf Hf O O Hf Hf O O O Hf Hf O O O O O O O Hf O Hf Hf Hf O O O O O O O Hf O O Hf O O Hf O Hf O O O Hf Hf O Hf O O O O O O O O Hf Hf O O Mo Pm O O Pm O O O O Mo Mo O Pm O O O O O O Mo O Pm O O O", "tags": "10011101101011011000001010011010111000100000101001110010001011000011011122122111111212222111221121222212211112121222111122112111111121211222212111111111111111111111111111", "positions_angstrom": [[4.428, 1.692, 13.91], [8.244, 7.063, 5.054], [1.873, 1.411, 6.873], [2.054, 4.693, 13.396], [2.703, 6.033, 12.647], [2.304, 6.404, 10.121], [1.326, 9.439, 7.142], [6.459, 5.262, 10.618], [9.966, 2.747, 9.472], [7.905, 9.722, 8.35], [6.678, 1.268, 11.568], [9.821, 8.393, 6.332], [6.357, 6.342, 11.76], [1.871, 3.301, 12.599], [4.308, 3.884, 6.263], [2.454, 0.825, 11.551], [6.035, 2.563, 9.37], [9.495, 9.501, 8.679], [7.973, 9.884, 5.139], [5.726, 4.216, 5.539], [7.394, 2.097, 5.406], [3.8, 10.243, 7.368], [0.145, 4.668, 19.186], [7.485, 3.846, 7.456], [7.415, 5.72, 9.375], [7.238, 3.66, 5.843], [0.405, 1.994, 6.623], [0.791, 2.555, 10.368], [7.136, 3.817, 11.357], [1.698, 5.361, 7.609], [6.264, 10.196, 11.095], [2.68, 9.256, 7.99], [3.454, 3.182, 10.644], [3.138, 9.998, 10.892], [8.679, 1.992, 10.137], [7.784, 0.582, 7.469], [1.443, 4.853, 6.079], [3.001, 4.612, 5.568], [3.114, 4.449, 14.611], [8.394, 4.509, 5.064], [8.338, 4.94, 8.314], [3.43, 1.327, 7.263], [1.965, 6.646, 8.548], [0.536, 7.417, 8.606], [7.163, 2.408, 10.457], [4.382, 4.26, 7.866], [9.494, 4.277, 9.277], [0.031, 8.687, 7.735], [7.431, 8.528, 7.311], [2.359, 9.662, 9.532], [4.699, 10.264, 10.686], [8.282, 7.939, 17.062], [0.649, 3.451, 5.986], [0.347, 5.81, 5.276], [7.089, 9.844, 9.739], [4.195, 2.248, 6.176], [9.213, 5.822, 5.591], [9.158, 5.789, 7.218], [2.747, 4.332, 16.19], [9.852, 1.128, 5.742], [6.446, 9.248, 12.348], [2.174, 2.434, 11.221], [8.248, 0.815, 5.915], [3.086, 7.684, 7.93], [8.273, 8.459, 5.896], [10.147, 2.132, 8.018], [2.108, 7.144, 11.545], [4.512, 3.353, 9.292], [3.798, 1.894, 8.735], [6.68, 8.097, 16.712], [3.108, 8.501, 11.721], [5.053, 4.771, 10.103], [8.488, 1.117, 22.458], [4.565, 9.954, 23.159], [4.627, 9.446, 20.687], [3.291, 2.811, 24.357], [4.764, 6.274, 22.846], [9.855, 10.17, 20.404], [8.931, 7.911, 22.086], [1.534, 4.514, 20.596], [1.304, 6.452, 21.181], [4.579, 6.858, 20.202], [5.038, 1.168, 18.746], [2.184, 7.837, 24.103], [0.351, 1.574, 18.557], [0.396, 4.487, 22.664], [4.658, 2.741, 22.816], [7.118, 1.074, 23.994], [-0.273, 6.483, 22.646], [7.626, 2.229, 19.88], [5.18, 2.668, 20.771], [9.146, 9.104, 18.744], [1.944, 4.49, 23.966], [2.745, 9.792, 24.552], [8.213, 3.937, 22.148], [6.551, 6.754, 21.818], [9.826, 2.685, 22.923], [1.135, 1.048, 20.278], [5.364, 8.223, 23.648], [6.213, 6.062, 24.344], [3.15, 4.394, 22.321], [5.679, 4.46, 22.439], [9.837, 1.771, 15.23], [8.078, 9.595, 23.957], [0.49, 8.432, 23.194], [9.064, 5.987, 18.17], [-0.034, 2.666, 20.918], [4.171, 2.891, 18.962], [6.785, 3.994, 20.571], [7.339, 7.696, 23.518], [9.175, 9.587, 14.687], [8.487, 2.744, 24.476], [0.591, 5.063, 14.054], [0.813, 2.82, 24.528], [0.915, 6.246, 24.407], [0.468, 0.828, 22.988], [7.216, 9.777, 19.109], [6.394, 8.065, 20.228], [2.494, 2.491, 20.023], [5.716, 7.603, 17.945], [9.576, 9.924, 22.395], [3.218, 7.864, 22.445], [1.965, 9.81, 20.208], [10.074, 3.661, 15.411], [5.502, 0.131, 24.734], [4.255, 5.994, 18.32], [8.217, 4.709, 19.457], [2.714, 7.629, 18.445], [1.829, 0.342, 14.278], [2.98, 8.204, 20.437], [9.415, 2.995, 19.042], [8.169, 7.373, 19.482], [7.25, 4.388, 23.842], [6.923, 9.444, 21.576], [5.781, 1.013, 22.43], [8.184, 4.028, 14.535], [8.869, 0.332, 17.27], [6.012, 2.827, 24.324], [8.643, 6.12, 23.854], [3.168, 1.015, 22.48], [3.369, 6.102, 24.365], [6.213, 0.621, 20.257], [2.044, 1.21, 24.127], [3.012, 4.886, 19.387], [7.47, 5.493, 16.754], [7.277, 5.589, 14.99], [0.909, 0.729, 16.46], [5.552, 4.544, 19.027], [3.998, 3.817, 17.085], [-0.067, 7.508, 14.093], [5.772, 5.025, 14.219], [-0.003, 6.266, 16.512], [9.272, 3.789, 17.201], [6.164, 7.304, 15.373], [3.519, 0.386, 14.736], [1.232, 7.476, 17.242], [0.662, 7.556, 12.051], [5.22, 7.605, 13.131], [2.639, 5.866, 16.811], [4.202, 9.304, 14.45], [0.461, 9.25, 17.52], [0.002, 7.37, 18.742], [1.582, 8.168, 15.642], [7.251, 1.402, 14.803], [8.144, 0.141, 15.632], [8.346, 6.67, 14.099], [6.257, 2.875, 13.413], [1.441, 3.36, 16.27], [6.655, 9.678, 16.179], [3.27, 0.725, 16.46]]}, "notes_on_the_results": {"known_limit": "Where our DFT code holds a lanthanide's 4f shell in the core, it uses pslibrary's PAW files with an added f projector. That projector was set by agreement with VASP, so a repeat in VASP isn't wholly independent. "}, "run_times": ["melt and quench of 2 cells with the learned potential PET-MAD, 64 runs (170 atoms): 2,472 to 7,018 s each on 4 vCPUs (AMD EPYC, Intel Xeon).", "r²SCAN relaxation in our DFT code, 126 runs (170 atoms): 130 to 1,284 s each on 16 vCPUs (AMD EPYC, Intel Xeon).", "HSE06 single point in our DFT code, 4 runs (170 atoms): 498 to 1,972 s each on 16 vCPUs (AMD EPYC, Intel Xeon)."]}